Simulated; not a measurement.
{"formula": "RbKCrS3", "space_group": "C2/c", "property": "effective masses", "method": {"name": "r²SCAN+rVV10 without spin–orbit coupling or phonons, as the bare bands' conductivity masses, averaged over each edge's carriers at 300 K", "program": "The DFT code and BoltzTraP2 26.3.1", "known_error": "We have no test on magnets, whose masses depend strongly on the functional."}, "notes": ["A carrier's mass is the harmonic mean over directions.", "The distance to the next band is the least at one k-point, among the states within 0.1 eV of the edge.", "A density-of-states mass is that of one band with both spins which would hold as many carriers.", "The moments are held in their order, which a real crystal may have lost at 300 K. Another order, even of nearly the same energy, can halve or double a heavy mass.", "Coordinates of k are in the reciprocal axes of the conventional cell.", "The remaining notes are on the crystal's structure and ground state.", "Without a U, the gap in r²SCAN+rVV10 of a compound with moments on an open d shell can be several times too narrow.", "r²SCAN+rVV10 can choose the wrong magnetic order, or give one to a crystal that really has none."], "caution": "Some of these results are doubtful; see the notes after them.", "structure": {"cell": {"a": 7.05, "b": 14.393, "c": 6.468, "beta": 106.11}, "sites": [["Rb", "4e", 0, 0.2494, 0.25], ["K", "4e", 0, 0.5981, 0.25], ["Cr", "4e", 0, 0.9581, 0.25], ["S", "4e", 0, 0.8053, 0.25], ["S", "8f", 0.2042, 0.0429, 0.5048]], "relaxed_in": "r²SCAN+rVV10", "starting_structure": "a calculated one from the Alexandria database"}, "values": {"electron_mass_mₑ": 1.9, "electron_masses_by_direction_mₑ": {"along c": 0.7, "along b": 11, "normal to the bc plane": 34}, "electron_density_of_states_mass_mₑ": 2.5, "effective_density_of_conduction_states_at_300_K_per_cm3": 9.7e+19, "conduction_bottom_at": "Γ", "distance_to_the_next_conduction_band_of_its_spin_eV": 0.19, "distance_to_the_conduction_bottom_of_the_other_spin_eV": 1.37, "hole_mass_mₑ": 3.0, "hole_masses_by_direction_mₑ": {"at 17° from c": 1.4, "at 17° from the normal to the bc plane": 4.3, "along b": 28}, "hole_density_of_states_mass_mₑ": 3.6, "effective_density_of_valence_states_at_300_K_per_cm3": 1.7e+20, "valence_top_at": "near k = (0, 0.38, 0)", "distance_to_the_next_valence_band_of_its_spin_eV": 0.0, "distance_to_the_valence_top_of_the_other_spin_eV": 0.09}, "ground_state": {"method": "r²SCAN+rVV10", "program": "dft", "energy_above_hull_meV_per_atom": 78, "magnetic_order": "ferromagnetic", "kind_of_order_is_decided_in_this_method": false}, "notes_on_the_results": {"notes": ["The valence band comes within 0.02 eV of its top at Γ too.", "The gap of these bands, 0.59 eV, is well under HSE06's, 1.14, but HSE06 can overstate the gaps of such compounds, so either may be the nearer.", "The real crystal may be a metal, without these band edges.", "The remaining notes are on the crystal's structure and ground state.", "The magnetic order is undecided, since the lowest states are too close to rank with confidence.", "The gap depends on the order: in r²SCAN+rVV10 and on the same k-points, another state, with opposed spins and no net moment, has a gap that is 0.07 eV wider."]}, "run_times": {"this_property": ["r²SCAN+rVV10 single point with band energies, 6 runs (12 atoms, 160 k-points, spin-polarised): from 17 s (bands at 1 k-point) to 46 s (bands at 320 k-points) on 16 vCPUs (Intel Xeon), summing to 3.3 min.", "BoltzTraP2, band interpolation and Boltzmann transport (12 atoms, 7 bands, 568 irreducible k-points): 5 s on 4 vCPUs (AMD EPYC).", "Together these used 53 vCPU-minutes."]}}